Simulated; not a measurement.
{"material": "amorphous Hf₀.₈Ba₀.₂O₁.₈ on InP", "family": "amorphous insulators on silicon, germanium and other cubic channels", "design": {"channel": "InP", "host": "Hf", "guest": "Ba", "share": 0.2, "nitrogen": 0}, "what": "one periodic stack of amorphous Hf₀.₈Ba₀.₂O₁.₈ and InP(001), with two interfaces", "formula": "Ba10Hf40In48O102P40", "method": "A stack is periodic, with two abrupt interfaces on InP(001), and has no native oxide, interlayer, hydrogen or fixed charge. Both of the channel's faces end in In. The insulator has just enough extra anions to take the electrons of the faces' cut bonds. The insulator was melted and quenched between the faces by the learned potential PET-MAD, with every mass set to 25 u, under restraints that keep the channel whole, its back bonds free of anions, the anions apart and the film unpolarised. Then r²SCAN relaxed it for up to about eight steps at one k-point, with the channel's inner planes held, and lined up the two sides by the potentials at their atoms. The insulator's edges are medians over 6 cells of the glass alone, which PET-MAD quenched and r²SCAN relaxed. They are from PBE0 with 1/ε∞ of exact exchange, in one snapshot of PET-MAD's zero-point and 300 K vibrations. The channel's edges are HSE06's at r²SCAN's lattice, with the valence edge raised as spin–orbit coupling raises r²SCAN's. The code is our DFT code, but for the channel's lattice and spin–orbit shift and the glass's ε∞, which are VASP's.", "check_against_measurements": {"summary": "This method failed its check, against internal photoemission from one group on 12 channels and photoemission from seven groups on silicon. Between channels, a change in the insulator's conduction edge over the channel's valence edge was 0.68 eV off (root mean square), where 0.5 was allowed and predicting no change gives 0.70. A change of insulator was 0.69 eV off for electrons, against 0.64, and 0.87 for holes, against 0.92. Without silica, both were about twice as far off as predicting no change. Against internal photoemission, the conduction edges of insulators other than silica lay 0.5 eV too low on silicon, on average, and 0.5 eV too high on germanium. Barriers for holes were 0.7 eV too high on average, and Al₂O₃'s and HfO₂'s on silicon 0.9 to 2.3 eV too high. Nine of the alloy channels weren't compared, SiGe among them. The channel's gap, which the barrier for electrons subtracts, is unchecked, as are the density, the permittivity and the bonds.", "properties": {}}, "caveats": ["The potential feels no long-range field, and it sets where the ions near the interface end up, and so the interface's dipole. Melting eight pairs again in r²SCAN moved their mean barriers by up to 0.7 eV, and the standard errors leave that out.", "A stack has a gap if r²SCAN gives it over 0.3 eV at its one k-point. The others are averaged in, and the mean is unsound if they are the majority.", "By our own rule, a cell is partly crystallised if its cations' strongest Bragg peak is over half a perfect crystal's. Glassy ones have 0.15 to 0.4 of it, and some lie between.", "The hybrid's gaps of these glasses can miss those of real films by about 2 eV either way. Silica's is 9.9 eV against a measured 8.9 (Afanas'ev and Stesmans, 2000)."], "this_stack": {"electron_barrier_ev": 3.089, "hole_barrier_ev": 1.738, "r2scan_gap_at_one_k_point_ev": 1.685}, "mean_of_all_stacks": {"electron_barrier_ev": 2.68, "hole_barrier_ev": 2.147, "percent_with_a_gap": 100.0}, "partly_crystallised": false, "strongest_bragg_peak_of_the_cations": 0.175, "mean_atom_of_the_channel_faces": {"bonds_to_insulator_anions": 2.125, "bonds_to_insulator_cations": 0.25, "bonds_along_the_face": 0.0, "share_with_under_four_bonds": 0.0}, "largest_force_left_ev_angstrom": 0.066, "quench_ps": 13.8, "structure_from_learned_potential": {"lattice_angstrom": [[11.81, 0.0, 0.0], [0.0, 11.81, 0.0], [0.0, 0.0, 33.26]], "sites_fractional": [["In", 0.0012, 0.001, 0.4457], ["In", 0.268, 0.2811, 0.442], ["In", 0.0049, 0.5028, 0.4386], ["In", 0.2359, 0.7374, 0.4541], ["In", 0.4755, 0.9679, 0.4405], ["In", 0.7853, 0.2823, 0.4352], ["In", 0.4866, 0.506, 0.4558], ["In", 0.7703, 0.7864, 0.4398], ["P", 0.1311, 0.3785, 0.3956], ["P", 0.3748, 0.1265, 0.4037], ["P", 0.1297, 0.8739, 0.404], ["P", 0.369, 0.6227, 0.4035], ["P", 0.6201, 0.3891, 0.4043], ["P", 0.8851, 0.1269, 0.3981], ["P", 0.6231, 0.8764, 0.3946], ["P", 0.8749, 0.6347, 0.3999], ["In", 0.0051, 0.2521, 0.3534], ["In", 0.2487, 0.0003, 0.3566], ["In", 0.0047, 0.7546, 0.3557], ["In", 0.2567, 0.5061, 0.3543], ["In", 0.5054, 0.2548, 0.3574], ["In", 0.7528, 0.0043, 0.3542], ["In", 0.4941, 0.7419, 0.356], ["In", 0.7478, 0.5056, 0.3563], ["P", 0.125, 0.125, 0.3107], ["P", 0.375, 0.375, 0.3107], ["P", 0.125, 0.625, 0.3107], ["P", 0.375, 0.875, 0.3107], ["P", 0.625, 0.125, 0.3107], ["P", 0.875, 0.375, 0.3107], ["P", 0.625, 0.625, 0.3107], ["P", 0.875, 0.875, 0.3107], ["In", 0.0, 0.0, 0.2663], ["In", 0.25, 0.25, 0.2663], ["In", 0.0, 0.5, 0.2663], ["In", 0.25, 0.75, 0.2663], ["In", 0.5, 0.0, 0.2663], ["In", 0.75, 0.25, 0.2663], ["In", 0.5, 0.5, 0.2663], ["In", 0.75, 0.75, 0.2663], ["P", 0.125, 0.375, 0.2219], ["P", 0.375, 0.125, 0.2219], ["P", 0.125, 0.875, 0.2219], ["P", 0.375, 0.625, 0.2219], ["P", 0.625, 0.375, 0.2219], ["P", 0.875, 0.125, 0.2219], ["P", 0.625, 0.875, 0.2219], ["P", 0.875, 0.625, 0.2219], ["In", 0.0, 0.25, 0.1775], ["In", 0.25, 0.0, 0.1775], ["In", 0.0, 0.75, 0.1775], ["In", 0.25, 0.5, 0.1775], ["In", 0.5, 0.25, 0.1775], ["In", 0.75, 0.0, 0.1775], ["In", 0.5, 0.75, 0.1775], ["In", 0.75, 0.5, 0.1775], ["P", 0.125, 0.125, 0.1332], ["P", 0.375, 0.375, 0.1332], ["P", 0.125, 0.625, 0.1332], ["P", 0.375, 0.875, 0.1332], ["P", 0.625, 0.125, 0.1332], ["P", 0.875, 0.375, 0.1332], ["P", 0.625, 0.625, 0.1332], ["P", 0.875, 0.875, 0.1332], ["In", 0.993, 0.0077, 0.0911], ["In", 0.2546, 0.2412, 0.0897], ["In", 0.9996, 0.4986, 0.091], ["In", 0.2507, 0.752, 0.0917], ["In", 0.5062, 0.9943, 0.0862], ["In", 0.7444, 0.2539, 0.0865], ["In", 0.5161, 0.4873, 0.0905], ["In", 0.7467, 0.7528, 0.0885], ["P", 0.1182, 0.3643, 0.049], ["P", 0.3804, 0.1238, 0.0408], ["P", 0.1204, 0.8781, 0.0529], ["P", 0.3924, 0.6275, 0.0539], ["P", 0.6326, 0.3821, 0.0367], ["P", 0.8738, 0.1282, 0.0432], ["P", 0.6316, 0.87, 0.0369], ["P", 0.8709, 0.6184, 0.0467], ["In", 0.9806, 0.2704, 0.0002], ["In", 0.2397, 0.9989, 0.0051], ["In", 0.9991, 0.7463, 0.0104], ["In", 0.2701, 0.4854, 0.0223], ["In", 0.4798, 0.2759, 0.9966], ["In", 0.7884, 0.9815, 0.9959], ["In", 0.5186, 0.7085, 0.0005], ["In", 0.7768, 0.5142, 0.9884], ["O", 0.644, 0.6256, 0.967], ["O", 0.669, 0.6131, 0.578], ["O", 0.9223, 0.4848, 0.8671], ["O", 0.1031, 0.0796, 0.5802], ["O", 0.722, 0.9347, 0.8136], ["O", 0.3483, 0.5835, 0.7919], ["O", 0.0995, 0.6678, 0.5903], ["O", 0.241, 0.0867, 0.7839], ["O", 0.7678, 0.8253, 0.8928], ["O", 0.1137, 0.6047, 0.4709], ["Hf", 0.9673, 0.9688, 0.6894], ["Hf", 0.2577, 0.4394, 0.9269], ["O", 0.0282, 0.7034, 0.8615], ["O", 0.4025, 0.4018, 0.8982], ["Hf", 0.6112, 0.8049, 0.8259], ["O", 0.4985, 0.7762, 0.7843], ["O", 0.9235, 0.7312, 0.517], ["O", 0.9266, 0.535, 0.7805], ["Hf", 0.027, 0.8042, 0.6155], ["Ba", 0.0133, 0.451, 0.6119], ["Ba", 0.9465, 0.1673, 0.7815], ["O", 0.5638, 0.7301, 0.8777], ["O", 0.8537, 0.6204, 0.9363], ["O", 0.8605, 0.9168, 0.4694], ["O", 0.3193, 0.4513, 0.6911], ["O", 0.082, 0.4525, 0.9177], ["O", 0.6975, 0.1816, 0.7832], ["O", 0.1547, 0.7359, 0.7917], ["Hf", 0.2091, 0.0259, 0.7281], ["O", 0.7018, 0.0482, 0.9487], ["O", 0.8238, 0.5992, 0.7035], ["Hf", 0.6843, 0.499, 0.6801], ["Hf", 0.7293, 0.9862, 0.6083], ["O", 0.2998, 0.8642, 0.8232], ["O", 0.5558, 0.022, 0.5978], ["Ba", 0.5078, 0.928, 0.921], ["O", 0.4375, 0.8215, 0.6384], ["O", 0.7419, 0.6902, 0.8144], ["O", 0.1998, 0.2711, 0.5745], ["Hf", 0.2844, 0.3773, 0.5357], ["O", 0.9784, 0.9901, 0.9018], ["O", 0.3721, 0.3833, 0.4792], ["O", 0.6699, 0.8534, 0.644], ["O", 0.4887, 0.8152, 0.5619], ["O", 0.9518, 0.2902, 0.5509], ["O", 0.5167, 0.9494, 0.8452], ["Hf", 0.8181, 0.375, 0.5227], ["Hf", 0.9307, 0.4618, 0.7244], ["O", 0.2243, 0.8474, 0.9746], ["O", 0.5986, 0.4265, 0.6358], ["Hf", 0.564, 0.4717, 0.5798], ["O", 0.4225, 0.7448, 0.9507], ["O", 0.0099, 0.2202, 0.9423], ["O", 0.3299, 0.2289, 0.8359], ["O", 0.7446, 0.2451, 0.493], ["Hf", 0.3388, 0.0263, 0.8326], ["O", 0.685, 0.4318, 0.806], ["O", 0.0537, 0.98, 0.7439], ["O", 0.8417, 0.8578, 0.7106], ["O", 0.6923, 0.7465, 0.4938], ["Hf", 0.0715, 0.6362, 0.5305], ["Ba", 0.5223, 0.8501, 0.7075], ["O", 0.5788, 0.4886, 0.7263], ["O", 0.274, 0.1938, 0.7185], ["O", 0.4754, 0.346, 0.7714], ["Hf", 0.6453, 0.3279, 0.76], ["O", 0.2632, 0.3864, 0.7634], ["O", 0.9094, 0.3799, 0.4658], ["O", 0.0656, 0.7134, 0.9512], ["O", 0.3644, 0.0633, 0.8921], ["O", 0.1469, 0.0456, 0.9536], ["O", 0.1868, 0.2705, 0.4974], ["O", 0.2175, 0.8741, 0.5987], ["O", 0.7356, 0.514, 0.5012], ["Hf", 0.7987, 0.7505, 0.6665], ["O", 0.9323, 0.8877, 0.9791], ["Hf", 0.3939, 0.9451, 0.596], ["Hf", 0.1853, 0.1469, 0.6265], ["Ba", 0.5952, 0.1418, 0.5283], ["O", 0.5207, 0.2115, 0.9407], ["O", 0.7318, 0.1366, 0.6382], ["Ba", 0.5109, 0.2215, 0.6389], ["O", 0.6345, 0.2654, 0.7014], ["O", 0.1833, 0.827, 0.8982], ["O", 0.2343, 0.2607, 0.9127], ["Hf", 0.1163, 0.1393, 0.899], ["Hf", 0.5236, 0.7827, 0.5053], ["O", 0.9009, 0.6928, 0.626], ["O", 0.3773, 0.6663, 0.7212], ["Hf", 0.1773, 0.3586, 0.7065], ["O", 0.1854, 0.5045, 0.5443], ["Hf", 0.1274, 0.8453, 0.8406], ["O", 0.0732, 0.495, 0.6925], ["O", 0.8903, 0.1202, 0.7054], ["O", 0.465, 0.6011, 0.6065], ["O", 0.3248, 0.9979, 0.544], ["Hf", 0.7999, 0.5344, 0.8256], ["O", 0.6875, 0.3631, 0.5623], ["O", 0.0124, 0.2385, 0.8655], ["O", 0.464, 0.1013, 0.7907], ["O", 0.9239, 0.5297, 0.5447], ["O", 0.2588, 0.587, 0.8936], ["Hf", 0.3436, 0.2337, 0.7751], ["Hf", 0.8475, 0.9458, 0.8638], ["Hf", 0.1696, 0.9317, 0.5442], ["O", 0.1724, 0.7831, 0.5134], ["O", 0.2364, 0.5693, 0.9698], ["Hf", 0.6163, 0.0811, 0.8206], ["Ba", 0.4956, 0.5201, 0.8461], ["Hf", 0.6758, 0.178, 0.9114], ["O", 0.7509, 0.8215, 0.568], ["O", 0.8092, 0.3452, 0.7392], ["Hf", 0.3232, 0.751, 0.7732], ["O", 0.8976, 0.4005, 0.9705], ["O", 0.3407, 0.0846, 0.6291], ["Ba", 0.1397, 0.512, 0.8145], ["Ba", 0.9303, 0.7612, 0.7686], ["O", 0.1673, 0.0233, 0.8563], ["O", 0.3103, 0.893, 0.734], ["O", 0.4928, 0.6122, 0.5041], ["O", 0.063, 0.8283, 0.6726], ["O", 0.3438, 0.3771, 0.9801], ["Hf", 0.0792, 0.1957, 0.5363], ["Hf", 0.4005, 0.2313, 0.8909], ["O", 0.4315, 0.3688, 0.5664], ["O", 0.7021, 0.5427, 0.8774], ["O", 0.0409, 0.334, 0.7441], ["O", 0.5657, 0.9527, 0.4924], ["O", 0.885, 0.9267, 0.6354], ["Hf", 0.4018, 0.5004, 0.7396], ["O", 0.7876, 0.0381, 0.5549], ["O", 0.7757, 0.3045, 0.9107], ["O", 0.1379, 0.2891, 0.6535], ["Hf", 0.5682, 0.7322, 0.6085], ["O", 0.7551, 0.0895, 0.8661], ["Hf", 0.0718, 0.8975, 0.9398], ["Hf", 0.702, 0.6739, 0.9107], ["Hf", 0.8587, 0.897, 0.5312], ["O", 0.3947, 0.822, 0.4664], ["Hf", 0.0003, 0.6045, 0.9074], ["Hf", 0.2619, 0.7115, 0.9373], ["Hf", 0.939, 0.342, 0.9062], ["Ba", 0.2846, 0.6555, 0.6463], ["O", 0.5609, 0.1916, 0.8647], ["O", 0.0018, 0.8913, 0.5631], ["O", 0.0693, 0.0464, 0.5019], ["O", 0.838, 0.3957, 0.6662], ["O", 0.9707, 0.9093, 0.8251], ["O", 0.646, 0.6557, 0.6627], ["Hf", 0.7842, 0.6404, 0.5341], ["O", 0.1219, 0.0538, 0.6724], ["Hf", 0.7901, 0.2355, 0.6819]]}, "structure_after_r2scan": {"lattice_angstrom": [[11.81, 0.0, 0.0], [0.0, 11.81, 0.0], [0.0, 0.0, 33.26]], "sites_fractional": [["In", 0.0013, 0.9971, 0.4461], ["In", 0.2735, 0.2875, 0.4419], ["In", 0.0055, 0.4989, 0.4383], ["In", 0.2385, 0.7367, 0.4555], ["In", 0.4746, 0.9734, 0.441], ["In", 0.783, 0.2757, 0.4327], ["In", 0.4943, 0.5045, 0.4538], ["In", 0.7712, 0.7836, 0.4387], ["P", 0.1331, 0.3779, 0.3947], ["P", 0.3737, 0.1289, 0.4029], ["P", 0.1304, 0.871, 0.4041], ["P", 0.3689, 0.6221, 0.4036], ["P", 0.6206, 0.3865, 0.4024], ["P", 0.8866, 0.1216, 0.397], ["P", 0.621, 0.8764, 0.3952], ["P", 0.8757, 0.6322, 0.3993], ["In", 0.005, 0.2511, 0.3538], ["In", 0.2475, 0.9991, 0.3571], ["In", 0.0051, 0.7542, 0.356], ["In", 0.2571, 0.5071, 0.3542], ["In", 0.504, 0.2534, 0.3568], ["In", 0.7513, 0.0019, 0.3543], ["In", 0.4932, 0.7416, 0.3566], ["In", 0.7484, 0.5048, 0.356], ["P", 0.125, 0.125, 0.3107], ["P", 0.375, 0.375, 0.3107], ["P", 0.125, 0.625, 0.3107], ["P", 0.375, 0.875, 0.3107], ["P", 0.625, 0.125, 0.3107], ["P", 0.875, 0.375, 0.3107], ["P", 0.625, 0.625, 0.3107], ["P", 0.875, 0.875, 0.3107], ["In", 0.0, 0.0, 0.2663], ["In", 0.25, 0.25, 0.2663], ["In", 0.0, 0.5, 0.2663], ["In", 0.25, 0.75, 0.2663], ["In", 0.5, 0.0, 0.2663], ["In", 0.75, 0.25, 0.2663], ["In", 0.5, 0.5, 0.2663], ["In", 0.75, 0.75, 0.2663], ["P", 0.125, 0.375, 0.2219], ["P", 0.375, 0.125, 0.2219], ["P", 0.125, 0.875, 0.2219], ["P", 0.375, 0.625, 0.2219], ["P", 0.625, 0.375, 0.2219], ["P", 0.875, 0.125, 0.2219], ["P", 0.625, 0.875, 0.2219], ["P", 0.875, 0.625, 0.2219], ["In", 0.0, 0.25, 0.1775], ["In", 0.25, 0.0, 0.1775], ["In", 0.0, 0.75, 0.1775], ["In", 0.25, 0.5, 0.1775], ["In", 0.5, 0.25, 0.1775], ["In", 0.75, 0.0, 0.1775], ["In", 0.5, 0.75, 0.1775], ["In", 0.75, 0.5, 0.1775], ["P", 0.125, 0.125, 0.1332], ["P", 0.375, 0.375, 0.1332], ["P", 0.125, 0.625, 0.1332], ["P", 0.375, 0.875, 0.1332], ["P", 0.625, 0.125, 0.1332], ["P", 0.875, 0.375, 0.1332], ["P", 0.625, 0.625, 0.1332], ["P", 0.875, 0.875, 0.1332], ["In", 0.992, 0.0078, 0.0908], ["In", 0.2523, 0.2431, 0.0889], ["In", 0.9991, 0.4983, 0.0904], ["In", 0.2484, 0.7544, 0.0912], ["In", 0.505, 0.9952, 0.0857], ["In", 0.7423, 0.2553, 0.0857], ["In", 0.5141, 0.4891, 0.0899], ["In", 0.7444, 0.7538, 0.0878], ["P", 0.1142, 0.3637, 0.0468], ["P", 0.3777, 0.1242, 0.0397], ["P", 0.1163, 0.8772, 0.0512], ["P", 0.3899, 0.6296, 0.0527], ["P", 0.6289, 0.3849, 0.0356], ["P", 0.8714, 0.1273, 0.0429], ["P", 0.6268, 0.8689, 0.0356], ["P", 0.8673, 0.6169, 0.0461], ["In", 0.9746, 0.2681, 0.9978], ["In", 0.2335, 0.0017, 0.0041], ["In", 0.9895, 0.7486, 0.0087], ["In", 0.2676, 0.4868, 0.0212], ["In", 0.4737, 0.2797, 0.9958], ["In", 0.7794, 0.9866, 0.9946], ["In", 0.512, 0.7076, 0.9972], ["In", 0.7759, 0.5183, 0.9859], ["O", 0.6417, 0.6295, 0.9644], ["O", 0.6658, 0.6078, 0.573], ["O", 0.9296, 0.4874, 0.8644], ["O", 0.0932, 0.0761, 0.5782], ["O", 0.7181, 0.9385, 0.8124], ["O", 0.3445, 0.5853, 0.7913], ["O", 0.0845, 0.6616, 0.59], ["O", 0.236, 0.0857, 0.7816], ["O", 0.7692, 0.8281, 0.8922], ["O", 0.1138, 0.601, 0.4704], ["Hf", 0.9443, 0.9795, 0.6886], ["Hf", 0.2387, 0.437, 0.927], ["O", 0.0134, 0.7134, 0.8592], ["O", 0.3741, 0.4119, 0.892], ["Hf", 0.6074, 0.8071, 0.8235], ["O", 0.4933, 0.7777, 0.7824], ["O", 0.9166, 0.7213, 0.5157], ["O", 0.9257, 0.5336, 0.7774], ["Hf", 0.0143, 0.8057, 0.613], ["Ba", 0.0108, 0.4415, 0.6099], ["Ba", 0.9425, 0.1568, 0.7822], ["O", 0.5669, 0.7307, 0.8753], ["O", 0.8578, 0.6179, 0.9347], ["O", 0.8595, 0.9145, 0.4683], ["O", 0.3227, 0.4346, 0.6883], ["O", 0.0641, 0.443, 0.9246], ["O", 0.7018, 0.1909, 0.7853], ["O", 0.1486, 0.7386, 0.7902], ["Hf", 0.2009, 0.0236, 0.7263], ["O", 0.6878, 0.0585, 0.9492], ["O", 0.8342, 0.6081, 0.7013], ["Hf", 0.6903, 0.506, 0.6836], ["Hf", 0.724, 0.9907, 0.6068], ["O", 0.2934, 0.867, 0.8216], ["O", 0.55, 0.0188, 0.5944], ["Ba", 0.5024, 0.9283, 0.9194], ["O", 0.4392, 0.8216, 0.6363], ["O", 0.7369, 0.6912, 0.81], ["O", 0.2046, 0.2634, 0.573], ["Hf", 0.2887, 0.3757, 0.5367], ["O", 0.9749, 0.9913, 0.8996], ["O", 0.3804, 0.3849, 0.4798], ["O", 0.6706, 0.8582, 0.6445], ["O", 0.477, 0.8064, 0.561], ["O", 0.9546, 0.2836, 0.547], ["O", 0.512, 0.9522, 0.8432], ["Hf", 0.8236, 0.3662, 0.5185], ["Hf", 0.9304, 0.4617, 0.7207], ["O", 0.2233, 0.8516, 0.9721], ["O", 0.6161, 0.4121, 0.6404], ["Hf", 0.5714, 0.4658, 0.5861], ["O", 0.4166, 0.7405, 0.9466], ["O", 0.9914, 0.214, 0.9396], ["O", 0.3209, 0.2259, 0.8346], ["O", 0.7424, 0.2392, 0.4903], ["Hf", 0.3341, 0.0287, 0.8319], ["O", 0.6849, 0.4349, 0.8043], ["O", 0.0423, 0.9846, 0.7414], ["O", 0.8181, 0.8786, 0.7115], ["O", 0.7031, 0.7587, 0.4958], ["Hf", 0.067, 0.6325, 0.5301], ["Ba", 0.5242, 0.8489, 0.7055], ["O", 0.5637, 0.4923, 0.7234], ["O", 0.275, 0.1899, 0.7159], ["O", 0.4668, 0.35, 0.771], ["Hf", 0.635, 0.328, 0.7593], ["O", 0.2524, 0.3841, 0.7611], ["O", 0.9148, 0.3662, 0.4616], ["O", 0.0615, 0.718, 0.951], ["O", 0.3613, 0.0674, 0.8913], ["O", 0.1389, 0.048, 0.953], ["O", 0.193, 0.2738, 0.4964], ["O", 0.1846, 0.8673, 0.6009], ["O", 0.7441, 0.5064, 0.491], ["Hf", 0.8078, 0.7569, 0.6665], ["O", 0.9227, 0.8899, 0.9773], ["Hf", 0.4, 0.9457, 0.5955], ["Hf", 0.1781, 0.1338, 0.6252], ["Ba", 0.5913, 0.1568, 0.5325], ["O", 0.5114, 0.2284, 0.938], ["O", 0.7231, 0.1488, 0.631], ["Ba", 0.452, 0.258, 0.6557], ["O", 0.6198, 0.2406, 0.7051], ["O", 0.1746, 0.8299, 0.8967], ["O", 0.2233, 0.2595, 0.9126], ["Hf", 0.1041, 0.1397, 0.8976], ["Hf", 0.5258, 0.7923, 0.5053], ["O", 0.874, 0.7072, 0.6157], ["O", 0.3619, 0.6627, 0.7191], ["Hf", 0.1708, 0.3534, 0.7047], ["O", 0.1894, 0.5027, 0.5446], ["Hf", 0.1193, 0.8496, 0.8391], ["O", 0.0765, 0.4923, 0.6903], ["O", 0.8719, 0.133, 0.702], ["O", 0.4778, 0.5976, 0.6087], ["O", 0.3127, 0.9884, 0.5457], ["Hf", 0.8011, 0.5381, 0.8228], ["O", 0.6949, 0.3728, 0.5582], ["O", 0.0028, 0.2398, 0.8636], ["O", 0.4616, 0.1066, 0.789], ["O", 0.9234, 0.5175, 0.5405], ["O", 0.2006, 0.5894, 0.894], ["Hf", 0.3371, 0.2328, 0.7741], ["Hf", 0.842, 0.948, 0.8618], ["Hf", 0.1562, 0.9268, 0.545], ["O", 0.1666, 0.7783, 0.5136], ["O", 0.2366, 0.5719, 0.9688], ["Hf", 0.6129, 0.0858, 0.8199], ["Ba", 0.5021, 0.5181, 0.8436], ["Hf", 0.6656, 0.1859, 0.9097], ["O", 0.7145, 0.8286, 0.5694], ["O", 0.7708, 0.3889, 0.7294], ["Hf", 0.3173, 0.7518, 0.7719], ["O", 0.8736, 0.3852, 0.9691], ["O", 0.3347, 0.0793, 0.6294], ["Ba", 0.1352, 0.517, 0.8123], ["Ba", 0.9278, 0.7662, 0.7643], ["O", 0.1626, 0.0274, 0.8547], ["O", 0.2999, 0.8906, 0.7314], ["O", 0.5044, 0.6273, 0.4955], ["O", 0.0007, 0.8082, 0.674], ["O", 0.3341, 0.3757, 0.9782], ["Hf", 0.085, 0.1925, 0.5341], ["Hf", 0.3887, 0.2367, 0.89], ["O", 0.4358, 0.3705, 0.5691], ["O", 0.7075, 0.547, 0.875], ["O", 0.0253, 0.3254, 0.7389], ["O", 0.565, 0.9619, 0.4929], ["O", 0.8808, 0.9458, 0.6323], ["Hf", 0.3927, 0.5011, 0.738], ["O", 0.7802, 0.0332, 0.5518], ["O", 0.7621, 0.3133, 0.904], ["O", 0.142, 0.28, 0.6516], ["Hf", 0.5828, 0.7377, 0.6063], ["O", 0.7451, 0.0886, 0.8669], ["Hf", 0.0637, 0.9004, 0.9391], ["Hf", 0.7064, 0.6759, 0.9093], ["Hf", 0.8318, 0.8846, 0.5293], ["O", 0.3934, 0.8296, 0.4663], ["Hf", 0.0094, 0.6052, 0.9044], ["Hf", 0.2515, 0.7157, 0.9368], ["Hf", 0.9273, 0.3439, 0.9047], ["Ba", 0.2891, 0.6541, 0.6401], ["O", 0.5516, 0.197, 0.863], ["O", 0.9817, 0.8859, 0.5592], ["O", 0.0803, 0.0458, 0.4993], ["O", 0.8479, 0.3952, 0.663], ["O", 0.965, 0.9188, 0.822], ["O", 0.6539, 0.6584, 0.6612], ["Hf", 0.7818, 0.6215, 0.5292], ["O", 0.1117, 0.0412, 0.6702], ["Hf", 0.7688, 0.2415, 0.6762]]}, "definitions": "The barrier for holes is the channel's valence edge less the insulator's, and that for electrons is the insulator's conduction edge less the channel's. By our own rule, the glass's valence edge passes over one filled level for every 20 anions, which in oxides usually puts it 0.2 to 0.7 eV under the highest, and with nitrogen can put it further. Its conduction edge passes over up to as many empty levels that are spread over fewer than ten atoms.", "run_times": ["r²SCAN and HSE06 on the channel's crystal in our DFT code (8 atoms): 28 s on 16 vCPUs (AMD EPYC).", "melt, quench and vibrations of the glass with PET-MAD, 6 runs (98 atoms): 853 to 956 s each on 4 vCPUs (Intel Xeon).", "r²SCAN relaxation of the glass in our DFT code, 6 runs (98 atoms): 169 to 1,075 s each on 16 vCPUs (AMD EPYC, Intel Xeon).", "levels of the glass in our DFT code, once with HSE06 and twice with dielectric-dependent PBE0, 6 runs (98 atoms): 490 to 875 s each on 16 vCPUs (AMD EPYC, Intel Xeon).", "melt and quench of the insulator on the channel with PET-MAD, 10 runs (240 atoms): 676 to 1,256 s each on 16 vCPUs (AMD EPYC, Intel Xeon).", "r²SCAN relaxation of the stack in our DFT code, 10 runs (240 atoms): 362 to 948 s each on 16 vCPUs (AMD EPYC, Intel Xeon)."]}